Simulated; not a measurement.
{"formula": "Ca3PtIn3Si2", "space_group": "P-62m", "property": "plasma frequency and Fermi velocity", "method": {"name": "r²SCAN", "program": "The DFT code and BoltzTraP2 26.3.1", "known_error": "In our tests on 28 metals, its plasma frequencies missed the measured ones by 13% in the median and were mostly too high, most of all in the magnets Fe and FeSn, at 1.7 and 2.6 times the measured."}, "notes": ["BoltzTraP2 interpolated the bands from 96 irreducible k-points. The sums over the Fermi surface are at 300 K, without spin–orbit coupling. The plasma frequency is Drude's, unscreened. All electrons are taken to have one mean free path λ, which isn't calculated. Correlations that make electrons heavier are left out."], "values": {"plasma_frequency_eV": 3.23, "rms_fermi_velocity_1e5_m_per_s": 5.85, "resistivity_times_mean_free_path_1e-16_ohm_m2": 29.8, "lowest_plasma_frequency_eV": 3.22, "highest_plasma_frequency_eV": 3.26, "resistivity_times_mean_free_path_along_best_axis_1e-16_ohm_m2": 26.2, "resistivity_times_mean_free_path_along_worst_axis_1e-16_ohm_m2": 31.9}, "structure": {"cell": {"a": 7.276, "c": 4.414}, "sites": [["Ca", "3f", 0.4155, 0, 0], ["Pt", "1a", 0, 0, 0], ["In", "3g", 0.7523, 0, 0.5], ["Si", "2d", "1/3", "2/3", 0.5]], "relaxed_in": "r²SCAN", "starting_structure": "a calculated one from the Alexandria database"}, "ground_state": {"method": "r²SCAN", "program": "dft", "energy_above_hull_meV_per_atom": 83, "magnetic_order": "none"}, "notes_on_the_results": {"notes": ["The plasma frequency is 3.22 eV in the ab plane and 3.26 along c, with a root mean square of 3.23. On their own k-mesh, these sums have 0.26 states per eV and atom at the Fermi level.", "The resistivity times λ is 31.9 × 10⁻¹⁶ Ω m² in the ab plane and 26.2 along c, with a harmonic mean of 29.8."]}, "run_times": {"this_property": ["r²SCAN single point with band energies, 2 runs (9 atoms, 324 k-points): 22 s (bands at 48 k-points) and 31 s (bands at 96 k-points) on 4 vCPUs (Intel Xeon).", "r²SCAN single point with band energies (9 atoms, 324 k-points, bands at 320 k-points): 19 s on 16 vCPUs (Intel Xeon).", "BoltzTraP2, band interpolation and Boltzmann transport, 2 runs (9 atoms, 3 bands): 6 s (48 irreducible k-points) and 7 s (96 irreducible k-points) on 4 vCPUs (Intel Xeon).", "Together these used 9.5 vCPU-minutes."]}}